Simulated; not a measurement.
{"formula": "AlPO4", "space_group": "P3_121", "property": "point defect", "of": {"defect": "Ga on Al's site"}, "method": {"name": "r²SCAN supercell at one k-point, searched from several starting structures in PBEsol, corrected for its size, and set against HSE06's band edges", "program": "VASP 6.6.1, with our DFT code for the band edges and the permittivity, and pydefect 0.10.1 for the correction"}, "notes": ["An electron that might trap itself beside it wasn't sought. Only the nearest neighbours are listed, so longer bonds may be left out.", "The remaining notes are on the crystal's structure and ground state.", "The gap in r²SCAN is typically 20 to 30% too narrow, by our tests."], "caution": "Some of these results are doubtful; see the notes after them.", "values": {"stable_charges": null, "transition_levels": null, "formation_energy_with_fermi_level_at_valence_band_top_eV": null, "formation_energy_with_fermi_level_in_mid_gap_eV": null}, "structure": {"cell": {"a": 4.952, "c": 10.972}, "sites": [["Al", "3a", 0.4658, 0, "1/3"], ["P", "3b", 0.4659, 0, "5/6"], ["O", "6c", 0.1229, 0.7069, 0.2694], ["O", "6c", 0.1557, 0.7413, 0.7833]], "relaxed_in": "r²SCAN", "starting_structure": "a measured one from the Crystallography Open Database"}, "ground_state": {"method": "r²SCAN", "program": "our DFT code", "energy_above_hull_meV_per_atom": 0, "magnetic_order": "none"}, "notes_on_the_results": {"notes": ["Charges from +2 to −2 were calculated, in a supercell of 72 atoms whose images lie 9.9 Å apart. There, at one mean-value k-point, away from Γ, VASP relaxed 13 defect structures with PBEsol, and then, with r²SCAN, the best at each charge that the defect held. A relaxation stops, often at its first step in the second functional, once it is predicted to gain under 4 meV more in the first or 8 meV in the second, and that gain is counted. One that runs out of steps may have up to 50 meV left. The size correction (after Kumagai and Oba) uses a static permittivity of 4.5.", "The band edges are HSE06's, by our DFT code, 7.7 eV apart. Aligned by the mean electrostatic potential, HSE06's valence-band top lies 0.88 eV below r²SCAN's, and its conduction-band bottom 0.31 eV above r²SCAN's, whose gap is 6.53 eV with the supercell's settings. Unless it is said below, a deep level stays put while those edges move, so its depth changes by that edge's shift.", "The defect's levels aren't settled, since at a charge of −2 the whole cell rearranged. Started from the same rearrangement, the perfect supercell gains nothing that matters in PBEsol, so the rearrangement is the defect's own, and reaches too far for this cell.", "The study goes on without counting those runs of the defect, so none of the numbers below is settled. That leaves no calculated state at a charge of −2, though one there may be stable. It may lie far lower, so any formation energy below may be far too high, and any charge beyond those that were calculated is a guess. As the Fermi level rises through the gap, the defect's charge goes from +1 to 0, then −1. (+1/0) lies 0.84 eV above the valence-band top and 6.87 eV below the conduction-band bottom: its hole traps itself on a single O (one with 1 Ga and 1 P neighbours). That comes from the closed shell's own orbital, counted from the band edge, which avoids the self-interaction that spreads such a carrier. This level moves with that edge, so HSE06's shift is no part of its depth. This study doesn't try the perfect crystal, which may trap a hole as deeply by itself. (0/−1) lies 7.12 eV above the valence-band top and 0.59 eV below the conduction-band bottom.", "At a charge of 0, it has 4 O at 1.82 Å, where Al had 4 O at 1.74 Å. At a charge of −1, with one unpaired electron and 59% of the atoms' spin on one Ga, it has 4 O at 1.93 to 2.01 Å, where Al had 4 O at 1.74 Å, and lies 0.4 Å off the site, and one O atom has moved 0.8 Å off its site. At a charge of +1 the defect has the trapped hole. 69% of its orbital is on one O, with 22% on another O nearby. The first O's bond to P, of 1.53 Å, lengthens by 0.06 Å, and its bond to Ga, of 1.82 Å, lengthens by 0.18 Å.", "Formation energy, not settled: 0.19 eV with the Fermi level in mid-gap (−0.65 eV at the valence-band top and −0.40 eV at the conduction-band bottom), under the conditions of growth that favour the defect most, with chemical potentials, counted from the elements at 0 K, of −4.20 eV for Ga and −7.49 eV for Al, in equilibrium with solid GaPO₄ from the Materials Project. Where the energy is below zero, the defect would form until it had moved the Fermi level.", "At a charge of +1 the defect can capture an electron from the conduction-band bottom, which frees 6.87 eV. Its luminescence isn't settled, since its levels aren't, so these numbers are only for information. The atoms then move, by 2.4 amu^½ Å in mass-weighted distance, and give 1.46 eV to phonons, so the emission peaks at 5.41 eV. Of that relaxation, 0.38 eV is the correction for the cell's size, mostly for the ions' polarisation beyond it. The motion and its forces are only those within the cell. By the forces that set off that motion, the phonons' mean energy is 81 meV, and so the Huang–Rhys factor is 18. That makes the band 0.81 eV wide at half its height in the cold, and 0.85 eV at 300 K. The two states' parabolas cross 5.0 eV up, which is the classical barrier to capture without light. Any error in HSE06's gap passes into these energies.", "At a charge of −2 at least one starting structure didn't settle, or rearranged the whole cell, and is left out.", "These further numbers aren't settled. A state at a charge of −2 isn't counted, since the whole cell rearranged. If it is counted, then by r²SCAN's own states, at 0, −1 and −2, without the trapped one, (0/−2) lies 1.43 eV below the conduction-band bottom."], "on_the_method": {"known_error": "This sort of defect wasn't checked systematically, but donors' levels deeper than 0.1 eV were 0.4 eV from measured ones on average, and anion vacancies' 0.6 eV; formation energies were 0.5 eV off for Schottky and Frenkel pairs, nearly all in halides, and a like calculation of neutral oxygen vacancies was 0.8 eV off."}}, "run_times": {"this_property": ["Our DFT code, r²SCAN single point (18 atoms, 75 k-points): 11 s on 4 vCPUs (AMD EPYC).", "Our DFT code, HSE06 single point with band energies (18 atoms, 36 k-points, bands at 1 k-point): 36 s on 16 vCPUs (AMD EPYC).", "Our DFT code, r²SCAN single point with band energies (18 atoms, 108 k-points, bands at 4 k-points): 8 s on 4 vCPUs (AMD EPYC).", "Our DFT code, r²SCAN DFPT Γ-point phonons, permittivity and Born charges with their ground state (18 atoms, 75 k-points, further k-points of its own for the field's response): 34 s on 16 vCPUs (AMD EPYC).", "pydefect, finite-size charge corrections, 17 runs: 2 to 4 s each on 4 vCPUs (AMD EPYC), summing to 40 s.", "Its runs, timed or not, include those on the perfect crystal, and any on an element, but not those behind its hull of competing phases."]}}